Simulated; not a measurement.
{"material": "amorphous SiO₂/largely crystalline HfO₂ with an oxide layer of 50% Mg and 50% Sc, at 10.9×10¹⁴ cations/cm²", "family": "thinner and thicker dipole layers between amorphous silica and largely crystalline hafnia", "design": {"dopant": "Sc", "codopant": "Mg", "share": 50, "cations": 12}, "added_cations_1e14_per_cm2": {"Mg": 5.44, "Sc": 5.44}, "method": "Learned potentials made this structure. NEP89 quenched the two films, and PET-MAD relaxed them, and then, with every mass set to 25 u, melted the middle of the stack at 5000 K, held it at 3200 K for 4.5 ps, cooled it to 1400 K in 9 ps and then to 100 K, and relaxed it. r²SCAN at 500 eV (PAW, Γ point, dipole correction) then relaxed it for up to 12 steps, towards 0.12 eV/Å. Atoms tagged 0 stayed where the potentials put them, and those tagged 2 moved as one body. The undoped stacks' and crystalline oxides' values were calculated beforehand in the DFT code, with the same PAW files. A threshold shift is the vacuum step of a blank, which is the same stack with a layer of HfO₂, less this stack's. The blank's layer has as many cations as this one. What HSE06 adds to the blank is taken from a blank with eight. No cell was tested for whether bonds still join the silica to the hafnia.", "check_against_measurements": "At this dose the method failed its check. With La, Al and Y, mean shifts from the blank were 0.37 V off, where predicting no shift gives 0.29, though the three came out in the measured order. From the stack with no layer, which wasn't the check's zero, they were 0.20 V off. The measured values were interpolated or scaled from other doses, and the other elements and quantities are unchecked at this one. Measured with Mg alone, in other stacks: −0.2 V (Ritzenthaler et al., ICICDT 2015) and −0.5 V (Sato et al., VLSI Symposium 2008), both at unknown doses. Measured with Sc alone, in other stacks: −0.05 V for a whole film of its oxide, with fixed charge taken out (Adachi et al., ECS Transactions 11(4), 157, 2007).", "limits": "There is no silicon channel, gate metal or fixed charge, and the layer was put at the interface by hand. The potentials have no explicit long-range electrostatics. PET-MAD's energies favour large dipoles more than r²SCAN's do, so it probably exaggerates differences between layers. The slab's free faces can set its gap. The melt's height is fixed by an assumed volume for each oxide, which the added thickness mostly repeats.", "note": "This is one small glass. Its step scatters from glass to glass by 0.6 to 1.2 V, depending on the layer, so only the mean of many is a prediction. A state's shares are as the DFT code divides it among the atoms, and another division would give other shares.", "zero_of_the_shifts": "The blank only adds HfO₂ to HfO₂, which should shift nothing, yet its vacuum step lies 0.41 ± 0.05 V from that of the stack with no layer, for an unknown cause. So the zero of these shifts is unsure by about that much, and those from the blank were mostly more negative than the measured ones.", "threshold_shift_of_all_cells_V": {"mean": -0.558, "standard_error": 0.078, "cells": 127, "mean_from_the_stack_with_no_layer": -0.146}, "r2SCAN": {"vacuum_step_hafnia_less_silica_eV": -0.535, "slab_gap_eV": 4.123, "highest_filled_state_shares": {"O": 0.95, "Si": 0.0, "Hf": 0.05, "Mg": 0.0, "Sc": 0.0}, "lowest_empty_state_shares": {"O": 0.49, "Si": 0.06, "Hf": 0.19, "Mg": 0.04, "Sc": 0.21}, "threshold_shift_V": -0.477, "largest_force_left_eV_per_angstrom": 0.118, "dopants": {"Mg": {"effective_coordination_number": 4.53, "oxygen_bond_angstrom": 2.033, "share_of_its_oxygens_on_Si": 0.6, "share_of_its_oxygens_on_Hf": 0.6}, "Sc": {"effective_coordination_number": 4.52, "oxygen_bond_angstrom": 2.046, "share_of_its_oxygens_on_Si": 0.5, "share_of_its_oxygens_on_Hf": 0.5}}, "Si_O_Si_bridges": 35, "oxygens_on_one_Si": 26, "O_O_bonds": 0}, "structure_from_the_learned_potentials": {"cell_angstrom": [10.5, 10.5, 29.0], "elements": "O O Si O O O O O O Si Si O Si Si Si O O O Si O O O Si O O O Si Si O O Si O O O Si O Si O O Si O O O O O Si O Si O Si Si O O Si Si Si O O O O O Si O O O O Si Si O O O O Hf O O Hf Hf O O Hf O O O Hf O O O O O O O O O Hf O O O Hf Hf O O Hf O Hf O O Hf O Hf O Hf O O O Hf O Hf Hf O O O O O Hf Hf O Hf Hf Hf Hf O O O O O O Hf O O O O Hf O O Mg O O O Mg Mg Sc Sc Sc O O O O O O O O O Sc Mg Mg Sc Sc Mg O O O", "tags": "011110111000001011111011111000010110111000100010011000110110111011010101211221211111222112112222112221111222212121111222221121121111112211222222111111111111111111111111111", "positions_angstrom": [[4.499, 5.243, 7.928], [1.818, 2.262, 9.614], [6.055, 7.048, 11.427], [7.653, 9.036, 14.228], [0.966, 9.477, 10.615], [5.368, 9.921, 7.758], [1.788, 6.493, 11.542], [9.82, 1.433, 12.117], [6.026, 6.131, 12.765], [0.792, 3.009, 8.579], [7.914, 2.068, 6.304], [8.447, 5.785, 8.438], [2.76, 0.124, 5.564], [0.438, 2.083, 5.794], [8.679, 6.441, 9.868], [2.792, 8.955, 5.15], [5.651, 3.5, 17.01], [9.705, 7.704, 9.733], [7.04, 5.775, 14.002], [6.036, 8.577, 11.987], [9.18, 5.382, 10.969], [0.823, 3.657, 5.409], [2.269, 4.928, 11.552], [5.839, 1.228, 9.743], [8.502, 6.297, 13.596], [2.895, 10.136, 14.952], [3.42, 9.827, 13.434], [3.788, 9.513, 7.952], [1.086, 4.467, 7.86], [6.609, 2.054, 5.299], [2.963, 7.455, 5.981], [3.189, 4.604, 10.236], [4.731, 3.863, 5.674], [7.306, 7.036, 10.443], [4.602, 5.067, 9.576], [4.02, 1.155, 5.145], [5.09, 2.744, 18.316], [9.859, 8.234, 12.286], [4.844, 6.522, 10.416], [8.201, 5.135, 6.981], [9.337, 1.757, 5.551], [6.716, 5.608, 6.412], [8.828, 10.089, 10.598], [8.079, 3.522, 7.008], [2.84, 0.066, 7.183], [6.01, 0.874, 8.174], [5.775, 3.958, 9.915], [5.057, 2.26, 5.832], [9.622, 5.495, 6.21], [8.418, 0.851, 11.533], [6.086, 2.542, 10.722], [3.342, 8.028, 7.458], [1.396, 0.926, 5.104], [5.08, 5.308, 6.399], [6.536, 9.576, 13.179], [3.437, 6.358, 16.581], [7.493, 1.018, 7.495], [3.216, 8.323, 12.893], [6.318, 2.398, 19.349], [1.676, 6.366, 5.998], [3.846, 3.582, 18.922], [6.202, 7.551, 16.714], [9.868, 3.109, 9.293], [4.261, 6.503, 5.601], [3.405, 9.583, 9.558], [4.135, 2.12, 15.002], [0.707, 5.04, 6.348], [9.957, 8.9, 10.809], [0.707, 1.94, 7.376], [2.623, 0.339, 12.417], [5.08, 1.998, 7.445], [2.36, 7.434, 15.984], [9.094, 4.701, 22.357], [7.805, 4.837, 18.176], [7.812, 10.268, 17.947], [3.843, 2.114, 23.463], [7.343, 2.115, 23.465], [0.684, 2.467, 18.662], [5.592, 6.064, 23.838], [0.329, 6.328, 19.774], [2.04, 10.282, 20.155], [0.168, 5.061, 18.238], [3.672, 5.463, 15.263], [9.498, 8.02, 14.362], [0.339, 8.838, 22.081], [9.096, 3.259, 23.887], [3.842, 8.837, 22.078], [2.74, 5.722, 17.875], [5.731, 9.032, 16.288], [3.847, 6.115, 21.879], [0.529, 6.524, 14.238], [8.465, 2.475, 17.121], [7.337, 8.836, 22.08], [9.087, 9.95, 22.364], [7.341, 6.117, 21.879], [9.088, 0.815, 23.837], [4.621, 1.194, 17.876], [9.346, 3.511, 18.695], [5.59, 9.954, 22.367], [7.347, 3.587, 22.071], [2.092, 3.257, 23.881], [0.268, 0.747, 19.625], [9.121, 4.863, 20.278], [7.462, 6.069, 19.654], [0.661, 7.859, 18.58], [0.343, 6.118, 21.878], [5.595, 4.703, 22.356], [5.591, 0.818, 23.844], [0.34, 7.36, 23.467], [0.029, 10.262, 17.792], [3.841, 7.361, 23.467], [9.376, 4.578, 15.823], [9.087, 8.505, 23.892], [5.67, 5.306, 20.17], [8.194, 0.755, 16.216], [9.609, 1.286, 14.963], [9.219, 8.667, 18.326], [0.341, 2.114, 23.461], [2.09, 6.062, 23.834], [3.845, 3.586, 22.069], [2.091, 0.815, 23.834], [0.339, 0.866, 21.878], [9.014, 7.36, 19.864], [7.309, 0.748, 19.75], [7.337, 7.361, 23.468], [9.018, 1.962, 19.894], [2.867, 3.582, 14.692], [2.09, 9.949, 22.362], [4.591, 0.264, 16.059], [3.82, 5.854, 19.659], [5.651, 10.089, 20.166], [7.232, 7.524, 18.009], [2.013, 5.141, 20.257], [9.148, 9.974, 20.146], [3.849, 0.866, 21.88], [2.091, 8.504, 23.89], [3.789, 9.748, 19.329], [5.058, 10.118, 13.737], [7.338, 0.867, 21.881], [0.343, 3.587, 22.067], [5.588, 8.508, 23.896], [2.095, 4.701, 22.356], [9.091, 6.064, 23.836], [5.594, 3.261, 23.882], [10.438, 2.985, 15.483], [0.867, 4.152, 11.724], [1.322, 2.456, 14.124], [5.363, 2.487, 12.108], [2.539, 6.706, 13.889], [5.846, 2.429, 13.967], [7.353, 4.164, 16.353], [0.581, 0.735, 13.664], [9.661, 3.421, 11.113], [7.768, 2.285, 10.934], [0.368, 9.474, 14.701], [4.865, 6.778, 17.249], [3.786, 7.817, 19.54], [6.494, 1.141, 15.41], [6.748, 6.487, 15.519], [1.553, 3.992, 16.188], [3.028, 4.728, 12.976], [9.635, 7.759, 16.409], [2.25, 0.554, 10.403], [2.6, 8.158, 10.951], [1.993, 3.89, 18.225], [1.455, 9.175, 16.525], [0.276, 5.81, 16.249], [10.375, 6.139, 12.366], [3.18, 9.76, 17.424], [7.259, 0.402, 12.561], [6.85, 4.187, 14.321]]}, "structure_after_r2SCAN": {"cell_angstrom": [10.5, 10.5, 29.0], "elements": "O O Si O O O O O O Si Si O Si Si Si O O O Si O O O Si O O O Si Si O O Si O O O Si O Si O O Si O O O O O Si O Si O Si Si O O Si Si Si O O O O O Si O O O O Si Si O O O O Hf O O Hf Hf O O Hf O O O Hf O O O O O O O O O Hf O O O Hf Hf O O Hf O Hf O O Hf O Hf O Hf O O O Hf O Hf Hf O O O O O Hf Hf O Hf Hf Hf Hf O O O O O O Hf O O O O Hf O O Mg O O O Mg Mg Sc Sc Sc O O O O O O O O O Sc Mg Mg Sc Sc Mg O O O", "tags": "011110111000001011111011111000010110111000100010011000110110111011010101211221211111222112112222112221111222212121111222221121121111112211222222111111111111111111111111111", "positions_angstrom": [[4.499, 5.243, 7.928], [1.89, 2.37, 9.575], [6.024, 7.241, 11.276], [7.641, 9.206, 14.023], [0.954, 9.634, 10.381], [5.368, 9.921, 7.758], [1.697, 6.65, 11.308], [9.826, 1.581, 11.949], [6.04, 6.379, 12.645], [0.792, 3.009, 8.579], [7.914, 2.068, 6.304], [8.447, 5.785, 8.438], [2.76, 0.124, 5.564], [0.438, 2.083, 5.794], [8.656, 6.588, 9.784], [2.792, 8.955, 5.15], [5.754, 3.734, 16.774], [9.66, 7.856, 9.572], [7.092, 6.036, 13.841], [6.001, 8.786, 11.775], [9.16, 5.569, 10.912], [0.823, 3.657, 5.409], [2.209, 5.105, 11.421], [5.826, 1.289, 9.73], [8.551, 6.544, 13.428], [2.929, 10.344, 14.792], [3.43, 10.004, 13.281], [3.788, 9.513, 7.952], [1.086, 4.467, 7.86], [6.609, 2.054, 5.299], [2.963, 7.455, 5.981], [3.168, 4.697, 10.171], [4.731, 3.863, 5.674], [7.266, 7.198, 10.281], [4.591, 5.15, 9.556], [4.02, 1.155, 5.145], [5.194, 2.997, 18.092], [9.861, 8.494, 12.104], [4.815, 6.633, 10.324], [8.201, 5.135, 6.981], [9.337, 1.757, 5.551], [6.716, 5.608, 6.412], [8.827, 10.284, 10.352], [8.079, 3.522, 7.008], [2.84, 0.066, 7.183], [6.01, 0.874, 8.174], [5.773, 4.061, 9.882], [5.057, 2.26, 5.832], [9.622, 5.495, 6.21], [8.435, 1.013, 11.337], [6.076, 2.643, 10.666], [3.342, 8.028, 7.458], [1.396, 0.926, 5.104], [5.08, 5.308, 6.399], [6.53, 9.757, 12.978], [3.524, 6.604, 16.391], [7.493, 1.018, 7.495], [3.203, 8.507, 12.731], [6.431, 2.666, 19.118], [1.676, 6.366, 5.998], [3.962, 3.86, 18.686], [6.267, 7.806, 16.546], [9.869, 3.114, 9.278], [4.261, 6.503, 5.601], [3.445, 9.62, 9.543], [4.157, 2.344, 14.869], [0.707, 5.04, 6.348], [9.941, 9.091, 10.602], [0.707, 1.94, 7.376], [2.606, 0.501, 12.276], [5.08, 1.998, 7.445], [2.463, 7.678, 15.769], [9.228, 4.986, 22.12], [7.926, 5.127, 17.964], [7.909, 10.531, 17.728], [3.976, 2.399, 23.225], [7.476, 2.4, 23.227], [0.79, 2.736, 18.439], [5.725, 6.348, 23.6], [0.466, 6.602, 19.528], [2.147, 10.548, 19.929], [0.264, 5.323, 18.023], [3.779, 5.678, 15.101], [9.526, 8.286, 14.19], [0.472, 9.122, 21.844], [9.229, 3.543, 23.649], [3.976, 9.121, 21.84], [2.799, 5.996, 17.677], [5.782, 9.274, 16.111], [3.98, 6.4, 21.641], [0.568, 6.808, 14.072], [8.546, 2.748, 16.911], [7.47, 9.12, 21.842], [9.221, 10.234, 22.127], [7.474, 6.401, 21.641], [9.222, 1.1, 23.599], [4.708, 1.445, 17.689], [9.446, 3.775, 18.488], [5.724, 10.238, 22.13], [7.481, 3.871, 21.833], [2.225, 3.541, 23.643], [0.385, 1.024, 19.408], [9.253, 5.149, 20.05], [7.582, 6.354, 19.441], [0.767, 8.104, 18.262], [0.477, 6.402, 21.64], [5.729, 4.988, 22.118], [5.725, 1.103, 23.606], [0.473, 7.645, 23.23], [0.125, 10.532, 17.579], [3.975, 7.646, 23.23], [9.461, 4.842, 15.606], [9.22, 8.789, 23.654], [5.798, 5.577, 19.93], [8.253, 1.032, 16.01], [9.638, 1.575, 14.741], [9.307, 8.942, 18.112], [0.475, 2.398, 23.223], [2.224, 6.346, 23.596], [3.979, 3.87, 21.831], [2.224, 1.099, 23.596], [0.472, 1.151, 21.64], [9.161, 7.634, 19.627], [7.422, 1.023, 19.527], [7.471, 7.645, 23.231], [9.134, 2.231, 19.677], [2.915, 3.817, 14.524], [2.224, 10.233, 22.124], [4.632, 0.505, 15.877], [3.948, 6.131, 19.427], [5.788, 10.349, 19.939], [7.296, 7.802, 17.835], [2.137, 5.412, 20.026], [9.271, 10.248, 19.921], [3.982, 1.151, 21.642], [2.224, 8.788, 23.652], [3.907, 10.031, 19.132], [5.064, 10.3, 13.553], [7.472, 1.151, 21.643], [0.477, 3.871, 21.829], [5.722, 8.792, 23.658], [2.228, 4.985, 22.118], [9.225, 6.348, 23.598], [5.727, 3.545, 23.644], [10.514, 3.247, 15.273], [0.84, 4.291, 11.628], [1.395, 2.676, 13.941], [5.356, 2.617, 12.054], [2.578, 6.92, 13.762], [5.881, 2.719, 13.891], [7.457, 4.444, 16.168], [0.612, 0.962, 13.49], [9.618, 3.602, 11.056], [7.753, 2.456, 10.813], [0.386, 9.731, 14.543], [4.948, 7.006, 17.089], [3.877, 8.1, 19.319], [6.545, 1.365, 15.214], [6.805, 6.748, 15.35], [1.619, 4.262, 15.983], [2.985, 5.017, 12.844], [9.632, 8.007, 16.21], [2.284, 0.644, 10.286], [2.557, 8.289, 10.821], [2.095, 4.158, 18.02], [1.534, 9.414, 16.37], [0.336, 6.089, 16.072], [10.359, 6.367, 12.249], [3.248, 10.024, 17.245], [7.286, 0.547, 12.353], [6.93, 4.444, 14.144]]}, "run_times": ["melt and quench of 2 cells with the learned potential PET-MAD, 64 runs (171 atoms): 2,186 to 6,576 s each on 4 vCPUs (AMD EPYC, Intel Xeon).", "r²SCAN relaxation, 127 runs (171 atoms): 106 to 808 s each on 16 vCPUs (AMD EPYC, Intel Xeon).", "HSE06 single point, 4 runs (171 atoms): 643 to 748 s each on 16 vCPUs (AMD EPYC)."]}